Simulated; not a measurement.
{"step": "NH3* → NH2* + H*", "face": "Rh(100)", "about": "Part of a network of reactions for the thermal atomic layer deposition of Rh on itself. The slab was cut from the crystal at rev-vdW-DF2's lattice (a = 3.811 Å), and is 7.6 Å thick, with its lowest 60% of atoms held. In rev-vdW-DF2 its surface energy is 14% above that of the lowest face that was tried, (111). In rev-vdW-DF2's tests of this slab with Cl, CO and an adatom, a finer k-mesh than the energies' moved an energy of adsorption by up to 0.01 eV (0.6%), a wider cell (where the site was the same) by 0.007 eV (0.4%), and more held layers by 0.02 eV (1.1%), where the percentages are of those energies' mean size.", "method": "Plane-wave PAW DFT in our DFT code. rev-vdW-DF2 made the structures and vibrations, from starts that learned potentials proposed, and r²SCAN+rVV10, optB88-vdW and RPBE are single points on those structures. optB88-vdW is close kin to rev-vdW-DF2, so their agreement shows little, and RPBE has no dispersion, so it binds large fragments too weakly. A star marks what is adsorbed. Each fragment is alone in its cell on a clean face, where a film that grows is crowded and rough. Energies are electronic, with no zero-point energy unless they say so. The slab is Rh80, with its lowest 48 atoms held, in a cell of 1.16 nm² by 22.5 Å, with a dipole correction. Its k-mesh is 2×2 shifted for structures and 3×3 for energies, which are extrapolated from a Gaussian smearing of 0.2 eV. Each energy had a search for lower electronic states. rev-vdW-DF2's also tested for a magnet, and the other methods have spin only where it found one. Wavenumbers are with the slab held still, so by the reduced mass the stretch of a bond to one of its atoms is too low, by up to about half where that atom is much the lighter. Reactants and products are each at their lowest found, and apart, from runs that aren't among those timed here. Free molecules and solids were relaxed in rev-vdW-DF2 too, in cells and meshes of their own, and each method has one cutoff for them and the slab. Atoms count as bonded within 1.22 times the sum of their covalent radii plus 0.1 Å, and hollows of different stacking aren't told apart.", "search": "The learned potential PET-MAD began 18 scans and 40 guesses with the bonds half made, and refined the lowest, which it also tried at 24 other places. Another learned potential climbed from 32 copies of the lowest tops. DFT tried 3 of the lowest paths, and a lower one may exist. Moves between sites and conformers are taken to be faster than the step. One calculator jumped between all these structures, which is the likely cause of any warning on its trajectory's energy.", "known_errors": ["Against 15 barriers of small molecules on Ru, Rh, Ir and NiAl, derived from measurements (three are those of functionals that match molecular beams, one of them RPBE), the mean absolute error was 0.41 eV (46% of the mean size) in rev-vdW-DF2, 0.50 (55%) in r²SCAN+rVV10, 0.35 (39%) in optB88-vdW and 0.16 (18%) in RPBE. On average rev-vdW-DF2 put the 7 from the gas 0.56 eV (77%) too low, the 5 splittings on the surface 0.29 eV (31%) too low and the 3 recombinations 0.28 eV (22%) too high. In rev-vdW-DF2, 29 differences between them of over 0.2 eV (0.87 on average) were 58% off, and 86% had the right sign. So rev-vdW-DF2 missed our pass mark (0.2 eV and 25%, with differences under 50% off and 85% right in sign). RPBE met it. Trends between faces are barely tested. No measured case had a halogen, a precursor or a large ligand, or was on Mo or a silicide.", "A random 162 steps were searched again on PET-MAD alone, about three times as hard and from another seed. In rev-vdW-DF2 its top was over 0.1 eV lower (about 14% of a typical barrier) in 24, and that much higher in 11. Only 10 of the lower ones were converged saddles that lead to the products, and those were at most 0.5 eV lower.", "As a test of the program alone, VASP made r²SCAN+rVV10 single points on the same structures for 1099 steps of smaller fragments without spin. Its barriers differed from our DFT code's by a mean 0.004 eV (0.6% of their mean size), and by at most 0.03."], "outcome": "The top is a saddle that was converged on DFT's forces, with a negative curvature along its mode. DFT relaxations from its two sides gave the structures before and after it. Those could stop at 0.05 eV/Å, so either may be a shelf and no true minimum.", "top_above_the_reactants_eV": {"rev-vdW-DF2": 0.98, "r²SCAN+rVV10": 0.96, "optB88-vdW": 1.03, "RPBE": 1.15, "range": "0.19 eV, 18% of their mean size (0.07 eV without RPBE)"}, "top_above_the_free_molecule_eV": {"rev-vdW-DF2": -0.19, "r²SCAN+rVV10": -0.34, "optB88-vdW": -0.14, "RPBE": 0.5, "range": "0.84 eV, 287% of their mean size (0.20 eV without RPBE)", "signs": "differ, but only by RPBE's"}, "reaction_energy_eV": {"rev-vdW-DF2": -0.17, "r²SCAN+rVV10": -0.27, "optB88-vdW": -0.14, "RPBE": 0.01, "range": "0.28 eV, 190% of their mean size (0.13 eV without RPBE)", "signs": "too near zero to tell"}, "rates": {"about": "By transition-state theory, at kT/h over the highest in free energy of the top and the two sides, with no tunnelling, diffusion or count of equivalent paths. Where two fragments meet, a constant is per site, and is to be multiplied by both coverages. The adsorbate's atoms vibrate harmonically on a rigid slab, with imaginary modes and those under 50 cm⁻¹ raised to that, which understates the entropy of what is loosely bound.", "°C": [200, 300, 400], "forward": {"rev-vdW-DF2_zero_point_change_to_the_top_eV": -0.16, "rev-vdW-DF2_prefactor_over_the_top_at_300_°C_per_s": "5.1e+11", "log10_rate_constant_per_s": {"rev-vdW-DF2": [3.0, 4.5, 5.6], "r²SCAN+rVV10": [3.2, 4.7, 5.8], "optB88-vdW": [2.4, 4.1, 5.2], "RPBE": [1.2, 3.0, 4.3], "range": [2.0, 1.7, 1.5], "range_without_RPBE": [0.8, 0.6, 0.6]}}, "backward": {"rev-vdW-DF2_zero_point_change_to_the_top_eV": -0.01, "rev-vdW-DF2_prefactor_over_the_top_at_300_°C_per_s": "1.1e+13", "log10_rate_constant_per_s": {"rev-vdW-DF2": [0.9, 3.0, 4.6], "r²SCAN+rVV10": [0.0, 2.3, 3.9], "optB88-vdW": [0.6, 2.9, 4.4], "RPBE": [1.0, 3.1, 4.6], "range": [1.0, 0.8, 0.7], "range_without_RPBE": [0.9, 0.7, 0.7]}}, "from_the_gas": {"about": "Of an ideal gas that is trapped at every collision, and then either leaves or takes this step, on 15 sites a nm².", "collisions_per_site_and_s_at_10_Pa": [20000.0, 18000.0, 16000.0], "log10_chance_per_collision": {"rev-vdW-DF2": [-0.7, -1.0, -1.2], "r²SCAN+rVV10": [0.0, -0.2, -0.3], "optB88-vdW": [-1.2, -1.4, -1.6], "RPBE": [-7.9, -7.0, -6.4], "range": [7.9, 6.8, 6.1], "range_without_RPBE": [1.2, 1.2, 1.3]}}}, "in_rev-vdW-DF2": {"apart": {"NH3*": "N to 1 Rh", "H*": "H to 2 Rh", "NH2*": "N to 2 Rh"}, "along_the_path": {"before": {"eV_against_the_top_on_the_structures_mesh": -0.96, "parting_N1–H2_Å": 1.02, "bonded": "N to 1 Rh"}, "top": {"eV_against_the_top_on_the_structures_mesh": 0.0, "parting_N1–H2_Å": 1.43, "bonded": "N to 2 Rh; H to 1 Rh"}, "after": {"eV_against_the_top_on_the_structures_mesh": -1.12, "parting_N1–H2_Å": 2.83, "bonded": "N to 2 Rh; H to 2 Rh"}}, "at_the_top": {"bonds_to_the_slab_Å": {"N1–Rh(s)": [2.12, 2.18], "H2–Rh(s)": [1.64]}, "own_bonds_Å": {"N1–H3": 1.02, "N1–H4": 1.02}, "bader_charge_e": -0.03, "bader_charges_e": {"N1": -0.94, "H2": 0.14, "H3": 0.39, "H4": 0.39}, "work_function_eV": {"clean": 5.37, "with_it": 4.81}, "d_band_centre_of_the_bonded_atoms_when_clean_eV": -1.69, "largest_move_of_a_slab_atom_Å": 0.14, "wavenumbers_cm-1": "1097i 131 273 285 432 595 932 1001 1463 1772 3327 3425", "structure_Å": "N1 0.00 0.00 1.72; H2 0.00 -1.43 1.76; H3 0.84 0.14 2.29; H4 -0.84 0.14 2.29; Rh(s) 0.00 -1.47 0.12; Rh(s) 0.00 1.35 0.08"}}, "notes": ["No barrier was sought between the gas and its adsorbed state."], "run_times": ["a search for a fragment's poses with the learned potential PET-MAD (84 atoms): 119 s on 16 vCPUs (AMD EPYC).", "a search for a step's saddles with the learned potential PET-MAD (84 atoms): 1,432 s on 16 vCPUs (AMD EPYC).", "rev-vdW-DF2 search for a saddle and its ends in our DFT code, with the learned potential PET-MAD choosing the steps, 2 runs (84 atoms): 678 to 785 s each on 16 vCPUs (AMD EPYC, Intel Xeon).", "rev-vdW-DF2 relaxation of a slab in our DFT code (80 atoms): 67 s on 16 vCPUs (Intel Xeon).", "rev-vdW-DF2 single point on a slab in our DFT code, with a search for lower electronic states, 3 runs (80 to 84 atoms): 26 to 531 s each on 16 vCPUs (AMD EPYC).", "r²SCAN+rVV10 single point on a slab in our DFT code, with a search for lower electronic states, 2 runs (80 to 84 atoms): 299 to 309 s each on 16 vCPUs (Intel Xeon).", "optB88-vdW single point on a slab in our DFT code, with a search for lower electronic states, 2 runs (80 to 84 atoms): 69 to 98 s each on 16 vCPUs (AMD EPYC, Intel Xeon).", "RPBE single point on a slab in our DFT code, with a search for lower electronic states, 2 runs (80 to 84 atoms): 41 to 45 s each on 16 vCPUs (AMD EPYC, Intel Xeon).", "searches for saddles and their ends with a learned potential, and not DFT (84 atoms): 21 s on one shared H100.", "rev-vdW-DF2 force constants of an adsorbate by finite differences in our DFT code (84 atoms): 389 s on 16 vCPUs (AMD EPYC)."]}